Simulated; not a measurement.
{"formula": "C4H11ClSi", "space_group": "Pna2_1", "property": "effective masses", "method": {"name": "r²SCAN+rVV10 without spin–orbit coupling or phonons, as the bare bands' conductivity masses, averaged over each edge's carriers at 300 K", "program": "The DFT code and BoltzTraP2 26.3.1"}, "notes": ["A carrier's mass is the harmonic mean over directions.", "The distance to the next band is the least at one k-point, among the states within 0.1 eV of the edge.", "A density-of-states mass gives the effective density of states at 300 K, and can lie under the conductivity mass where a band isn't parabolic.", "Coordinates of k are in the reciprocal axes of the conventional cell.", "The remaining notes are on the crystal's structure and ground state.", "In a crystal of molecules, the gap in r²SCAN+rVV10 was typically 35 to 45% narrower than by G₀W₀ in our tests."], "caution": "Some of these results are doubtful; see the notes after them.", "values": {"electron_mass_mₑ": 1.5, "electron_masses_by_direction_mₑ": {"along c": 0.6, "along b": 6.0, "along a": 7.0}, "electron_density_of_states_mass_mₑ": 3.6, "effective_density_of_conduction_states_at_300_K_per_cm3": 1.7e+20, "conduction_bottom_at": "zone-boundary point k = (0, 0, 0.5)", "distance_to_the_next_conduction_band_eV": 0.0, "hole_mass_mₑ": 12, "hole_masses_by_direction_mₑ": {"along a": 7.6, "along c": 13, "along b": 20}, "hole_density_of_states_mass_mₑ": 8.7, "effective_density_of_valence_states_at_300_K_per_cm3": 6.4e+20, "valence_top_at": "Γ", "distance_to_the_next_valence_band_eV": 0.0}, "structure": {"cell": {"a": 13.59, "b": 6.199, "c": 8.175}, "sites": [["Si", "4a", 0.1462, 0.1629, -0.0019], ["C", "4a", 0.0525, 0.2926, 0.1383], ["C", "4a", 0.1014, 0.2252, 0.7871], ["C", "4a", 0.15, 0.867, 0.0392], ["C", "4a", 0.2296, 0.7812, 0.5347], ["H", "4a", 0.0184, 0.7897, 0.6332], ["H", "4a", 0.0254, 0.1715, 0.7703], ["H", "4a", 0.0406, 0.4623, 0.1097], ["H", "4a", 0.08, 0.791, 0.0082], ["H", "4a", 0.1037, 0.3991, 0.7646], ["H", "4a", 0.1466, 0.1469, 0.694], ["H", "4a", 0.1664, 0.834, 0.1678], ["H", "4a", 0.1745, 0.6938, 0.4632], ["H", "4a", 0.2078, 0.7922, 0.9656], ["H", "4a", 0.2092, 0.768, 0.6637], ["H", "4a", 0.2262, 0.951, 0.4996], ["Cl", "4a", 0.0916, 0.2834, 0.35]], "relaxed_in": "r²SCAN+rVV10", "starting_structure": "a measured one from the Crystallography Open Database"}, "ground_state": {"method": "r²SCAN+rVV10", "program": "dft", "energy_above_hull_meV_per_atom": 101, "magnetic_order": "none"}, "notes_on_the_results": {"notes": ["Two bands meet at the conduction bottom.", "The remaining notes are on the crystal's structure and ground state.", "Its volume ends 7% smaller than in the measured structure from which it began. The calculation leaves out thermal and zero-point expansion."], "on_the_method": {"known_error": "We have no test on crystals of molecules or on bands as narrow as its holes', whose masses depend strongly on the functional, and whose real carriers often hop as small polarons."}}, "run_times": {"this_property": ["r²SCAN+rVV10 single point with band energies, 5 runs (68 atoms, 18 k-points): from 40 s (bands at 24 k-points) to 5.2 min (bands at 320 k-points) on 16 vCPUs, summing to 16 min.", "BoltzTraP2, band interpolation and Boltzmann transport (68 atoms, 8 bands, 419 irreducible k-points): 3 s on 4 vCPUs (AMD EPYC).", "Together these used 4.2 vCPU-hours."]}}